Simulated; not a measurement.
{"formula": "MnIr2Zn", "space_group": "Fm-3m", "property": "altermagnetism and spin splitting", "method": {"name": "r²SCAN", "program": "dft", "known_error": "Its classing of a given order agreed with a second analysis for all 137 antiferromagnets in our tests, so it is as sure as the calculated order and structure."}, "notes": ["In the calculated order, spins are opposed in half of the Mn–Mn pairs at 4.25 Å and in all at 6.01 Å. The real crystal's pattern can be another.", "The values leave out spin–orbit coupling.", "The remaining notes are on the crystal's structure and ground state.", "r²SCAN can give a metal moments that are too large, or that the real one lacks, and can choose the wrong order."], "values": {"is_altermagnet": false, "largest_spin_moment_within_a_sphere_μB": 3.49}, "structure": {"cell": {"a": 6.011}, "sites": [["Mn", "4a", 0, 0, 0], ["Ir", "8c", 0.25, 0.25, 0.25], ["Zn", "4b", 0.5, 0.5, 0.5]], "relaxed_in": "r²SCAN", "starting_structure": "a calculated one from the Materials Project"}, "ground_state": {"method": "r²SCAN", "program": "dft", "energy_above_hull_meV_per_atom": 15, "magnetic_order": "antiferromagnetic"}, "notes_on_the_results": {"notes": ["It isn't an altermagnet, since a translation takes one spin's atoms to the other's, which makes the two spins' bands the same at every k-point. None of the orders that were searched is one."]}}